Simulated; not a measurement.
{"formula": "Cu2MgSiTe3S", "space_group": "Cm", "property": "point defect", "of": {"defect": "F on S's site"}, "method": {"name": "HSE06 supercell at one k-point, with the atoms held where r²SCAN+rVV10 left them after a search in PBEsol, and corrected for its size", "program": "VASP 6.6.1, with our DFT code for the band gap and the permittivities, and pydefect 0.10.1 for the correction"}, "notes": ["Charges from +1 to −1 were calculated, in a supercell of 48 atoms whose images lie 10.9 Å apart. There, at one mean-value k-point, away from Γ, VASP relaxed eleven defect structures with PBEsol, and then, with r²SCAN+rVV10, the best at each charge that the defect held. A relaxation stops, often at its first step in the second functional, once it is predicted to gain under 4 meV more in the first or 8 meV in the second, and that gain is counted. One that runs out of steps may have up to 50 meV left. The size correction (after Kumagai and Oba) uses a static permittivity of 9.8 to 10.7 by axis.", "Only the nearest neighbours are listed, so longer bonds may be left out.", "The remaining notes are on the crystal's structure and ground state.", "r²SCAN+rVV10 puts Cu's and Ag's filled d levels too high, so such a compound's gap is typically 0.6 to 1.1 eV too narrow, and can close."], "values": {"host_band_gap_eV": 1.72, "stable_charges": [1, -1], "transition_levels": [{"charges": "+1/-1", "above_valence_band_eV": 0.9, "below_conduction_band_eV": 0.82}]}, "structure": {"cell": {"a": 8.384, "b": 8.391, "c": 6.968, "beta": 125.8}, "sites": [["Cu", "4b", 0, 0.225, 0], ["Mg", "2a", 0.4545, 0, 0.4455], ["Si", "2a", 0.0048, 0, 0.4664], ["Te", "2a", 0.6314, 0, 0.2041], ["Te", "4b", 0.1253, 0.2365, 0.7413], ["S", "2a", 0.0916, 0, 0.2256]], "relaxed_in": "r²SCAN+rVV10", "starting_structure": "a calculated one from the Open Quantum Materials Database"}, "ground_state": {"method": "r²SCAN+rVV10", "program": "our DFT code", "energy_above_hull_meV_per_atom": 87, "magnetic_order": "none"}, "notes_on_the_results": {"notes": ["VASP then ran HSE06 on three of the defect's structures and on the perfect cell, with the atoms held. Those are the states that were stable in r²SCAN or might become so, and the hybrid hasn't tested any other charge. The valence-band top is the perfect cell's highest level, moved by r²SCAN's step from its k-point to the true top, and the gap of 1.7 eV is HSE06's by our DFT code. These values leave out spin–orbit coupling, which narrows the ground state's gap by 0.08 eV.", "As the Fermi level rises through the gap, the defect's charge goes from +1 to −1. (+1/−1) lies 0.90 eV above the valence-band top and 0.82 eV below the conduction-band bottom. It takes more than one electron at once (negative U), and there the charge 0 lies 0.49 eV higher.", "Counting from the valence-band top, the study from r²SCAN+rVV10's energies, in the same gap, has (+1/−1) at 0.79 eV.", "At a charge of +1, it has 1 Si at 1.74 Å and 1 Mg at 2.06 Å, where S had 1 Si at 2.18 Å, 2 Cu at 2.28 Å and 1 Mg at 2.48 Å (of which 2 Cu are now 3.68 Å away), and lies 0.8 Å off the site, and 2 Cu atoms have moved 0.9 Å away from the defect's site. At a charge of −1, it has 1 Mg at 1.83 Å and 1 Cu at 2.12 Å, where S had 1 Si at 2.18 Å, 2 Cu at 2.28 Å and 1 Mg at 2.48 Å (of which 1 Cu is now 2.82 Å away and 1 Si is now 3.02 Å away), and lies 1.2 Å off the site, and one Cu atom has moved 0.9 Å off its site."], "on_the_method": {"known_error": "Twenty donors' levels were 0.13 eV from measured ones on average, but the eight deeper than 0.1 eV were 0.3 off and the worst 1.2."}}, "run_times": {"this_property": ["Our DFT code, r²SCAN single point, 2 runs (8 atoms): 10 s (60 k-points) and 24 s (200 k-points) on 4 vCPUs (AMD EPYC).", "Our DFT code, r²SCAN single point with band energies, 2 runs (8 atoms, 60 k-points): 10 s (bands at 21 k-points) and 30 s (bands at 106 k-points) on 4 vCPUs (AMD EPYC).", "Our DFT code, HSE06 single point with band energies (8 atoms, 75 k-points, bands at 5 k-points): 2.0 min on 16 vCPUs (AMD EPYC).", "Our DFT code, r²SCAN single point with band energies (8 atoms, 100 k-points, bands at 4 k-points): 13 s on 4 vCPUs (AMD EPYC).", "Our DFT code, r²SCAN DFPT Γ-point phonons, permittivity and Born charges with their ground state (8 atoms, 120 k-points, further k-points of its own for the field's response): 71 s on 16 vCPUs (AMD EPYC).", "pydefect, finite-size charge corrections, 12 runs: 2 to 3 s each on 4 vCPUs (AMD EPYC), summing to 26 s.", "Its runs, timed or not, include those on the perfect crystal, and the semilocal search for the defect's structures."]}}